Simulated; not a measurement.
{"formula": "AcCo2O6", "space_group": "C2/m", "property": "relaxed structure and formation energy", "method": {"name": "r²SCAN+U (U = 2.3 eV on Co)", "program": "dft", "known_error": "On oxides and halides with a U in our tests, it missed measured formation enthalpies by 0.03 eV per atom and volumes by 1% on average."}, "notes": ["A learned potential took the relaxation's first steps, and DFT finished it. No distortion of lower symmetry was looked for, except any that an order of spins or orbitals brings, so the crystal may be unstable against one.", "The values with spin–orbit coupling rest on a further run, with no atom moved and the spins started along c. All the others leave it out.", "The hull is built from a list of measured and predicted phases of these elements, in the same method. Most of those were relaxed by a learned potential and then loosely by DFT, which in a few left the potential's cell as it was.", "The energies of the metals with a U, and of O₂, F₂ and Cl₂, each have a shift that is fitted to measured formation enthalpies.", "A label such as O1 counts that element's sites, in the structure's order.", "The formation energy is relative to Co's fitted energy, fcc Ac and O₂'s fitted energy.", "Our list of phases has no other structure of this formula, so none was compared.", "Actinium has no stable isotope, so this crystal is radioactive.", "Its gap is called direct or indirect in the zone of the magnetic cell, which is twice as large as the crystal's primitive cell and folds its bands.", "In our tests on oxides, the gap in r²SCAN with a U missed measured ones by 0.5 eV on average, and was about as often too wide as too narrow.", "r²SCAN+U can choose the wrong magnetic order, or give one to a crystal that really has none.", "With a U, an order of the d orbitals can distort a crystal far more than it really does."], "caution": "Some of these results are doubtful; see the notes after them.", "structure": {"cell": {"a": 4.931, "b": 8.468, "c": 5.328, "beta": 90.83}, "sites": [["Co", "4g", 0, 0.3307, 0], ["Ac", "2c", 0, 0, 0.5], ["O", "4i", 0.3887, 0, 0.8051], ["O", "8j", 0.1948, 0.1959, 0.1982]], "relaxed_in": "r²SCAN+U (U = 2.3 eV on Co)", "before_relaxation": {"source": "a calculated one from the Alexandria database", "space_group": "P-31m", "cell": {"a": 4.952, "c": 5.318}, "sites": [["Co", "2c", "1/3", "2/3", 0], ["Ac", "1b", 0, 0, 0.5], ["O", "6k", 0.3933, 0, 0.1994]]}}, "values": {"formation_energy_eV_per_atom": -1.653, "energy_above_hull_meV_per_atom": 102, "band_gap_eV": 0.98, "gap_is_direct": false, "least_direct_gap_eV": 1.03, "density_g_per_cm3": 6.58, "volume_Å3_per_atom": 12.36, "magnetic_order": "antiferromagnetic", "kind_of_order_is_decided_in_this_method": true, "net_moment_μB_per_formula_unit": 0.0, "formation_energy_with_spin_orbit_eV_per_atom": -1.653, "band_gap_with_spin_orbit_eV": 0.91, "dimensions_of_bonding": 3, "is_polar": false, "nearest_neighbours_Å": {"Co–O": 1.82, "Ac–O": 2.5}, "neighbours": {"Co": "6 O (2 at 1.82, 2 at 1.85 and 2 at 1.86 Å) [CoO₆ octahedron, angles 78 to 102°]", "Ac": "6 O (2 at 2.50 and 4 at 2.51 Å) [AcO₆ octahedron, angles 83 to 97°; 6 more O at 3.38 to 3.45 Å]", "O1": "2 Co at 1.85 Å (102° apart) and 1 Ac at 2.50 Å", "O2": "2 Co at 1.82 and 1.86 Å (100° apart) and 1 Ac at 2.51 Å"}, "shortest_distances_of_other_pairs_Å": {"Co–Co": 2.82, "Co–Ac": 3.86}, "lowest_mixture_of_other_formulas": [{"formula": "AcCoO3", "space_group": "C2/c", "share_of_atoms": 0.556, "formation_energy_eV_per_atom": -2.548, "structure_is_by_analogy": true}, {"formula": "Co3O4", "space_group": "Fd-3m", "share_of_atoms": 0.259, "formation_energy_eV_per_atom": -1.309, "structure_is_from": "the Materials Project"}, {"formula": "O2", "share_of_atoms": 0.185}], "energy_above_that_mixture_meV_per_atom": 102}, "notes_on_the_results": {"notes": ["The crystal's relaxation began in space group P-31m with 9 atoms in the primitive cell, and didn't keep that symmetry.", "Through its 6 O, Co shares edges with 3 Co, and corners with 6 Ac. Through its 6 O, Ac shares corners with 12 Co.", "Occupations of the d shells' natural orbitals, out of 1 for each spin, with U = 2.3 eV on Co: half of Co, majority 0.99 × 2, 0.97, 0.54, 0.52 and minority 0.99 × 2, 0.47, 0.37, 0.25; half of Co, majority 1.00, 0.99 × 2, 0.62 × 2 and minority 0.99, 0.52 × 2, 0.37, 0.36.", "The electrons with a U may settle in several states, and this is the lowest that a search found in this cell. The orbitals with a U have less symmetry than the starting structure, and the atoms were free to follow."]}, "run_times": {"relaxation_and_ground_state": ["The learned potential PET-OMat, first guess at the structure, which DFT may not use (9 atoms): 8 s on 4 vCPUs (AMD EPYC).", "r²SCAN+U single point, 34 runs: from 24 s (9 atoms, 5×5×5 k-mesh, light settings) to 2.8 min (9 atoms, 90 k-points, spin-polarised) on 4 vCPUs (Intel Xeon), summing to 55 min.", "r²SCAN+U single point, 10 runs (spin-polarised): from 20 s (18 atoms, 72 k-points, light settings) to 95 s (9 atoms, 384 k-points) on 16 vCPUs (Intel Xeon), summing to 7.6 min.", "r²SCAN+U search for the lowest filling of the orbitals, 4 runs (spin-polarised, light settings): from 41 s (18 atoms, 12 k-points) to 4.7 min (9 atoms, 3×3×3 k-mesh) on 4 vCPUs (Intel Xeon), summing to 12 min.", "r²SCAN+U relaxation, 12 runs (spin-polarised): from 33 s (18 atoms, 108 k-points, 2 steps) to 13 min (9 atoms, 300 k-points, 28 steps) on 16 vCPUs, summing to 48 min.", "r²SCAN+U relaxation, with its SCF unconverged (18 atoms, 80 k-points, spin-polarised, 25 steps): 70 min on 16 vCPUs (Intel Xeon).", "r²SCAN+U relaxation, unconverged (18 atoms, 80 k-points, spin-polarised, 30 steps): 1.9 h on 16 vCPUs (Intel Xeon).", "r²SCAN+U single point with band energies, 4 runs (18 atoms, spin-polarised): from 40 s (60 k-points, bands at 12 k-points) to 2.2 min (192 k-points, bands at 205 k-points) on 16 vCPUs (Intel Xeon), summing to 5.8 min.", "r²SCAN+U+SOC single point with band energies (18 atoms, 60 k-points, bands at 12 k-points): 3.5 min on 16 vCPUs (Intel Xeon).", "Together these used 71 vCPU-hours."]}}